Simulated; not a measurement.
{"property": "capture of carriers at a defect's level", "host": "wurtzite AlN", "formula": "AlN", "space_group": "P6_3mc", "defect": "Ga on a site of Al next to Zn on a site of Al", "symbol": "Ga_Al–Zn_Al", "level": "(0/-1)", "series": ["Capture at the levels of Ga_Al–Zn_Al in wurtzite AlN", "Capture at the (0/-1) level of Ga_Al in wurtzite AlN, alone and with a neighbouring defect", "Capture at the (0/-1) level of Zn_Al in wurtzite AlN, alone and with a neighbouring defect"], "method": "Every value is calculated by DFT, and not measured, in our plane-wave PAW DFT code. Each is under its method's name: the screened hybrid HSE06; DD-r²SCAN, which is r²SCAN with a share of 1/ε∞ = 0.236 of unscreened exact exchange; the middle-range hybrid HISS; or plain r²SCAN, whose gap is too narrow. The cell has 160 sites, on r²SCAN's lattice, with one mean-value k-point and smooth cutoffs centred on 480 eV (HSE06 and HISS) and 510 eV (DD-r²SCAN and r²SCAN). Each charge's start came from a search of many sites, shapes and spins in r²SCAN and HSE06, on an earlier build. HSE06 relaxed those starts. To find two states that a downhill path joins, one charge's structure is then given the other charge and relaxed. Each method relaxed both states at those spins, and followed each along the line through the minima, with closed shells kept unpolarised. Lower electronic states were searched for at both minima's structures, and not at the other points. The points take a looser SCF tolerance than the default, which moved a test's energy by under 0.2 meV. Where the carrier leaves its orbital on the defect, the difference of the two curves is extended as a straight line. Levels have Kumagai and Oba's correction (Phys. Rev. B 89, 195205), and count from that method's own band edges. The ions beyond the cell are added, as a second vibration that a point charge displaces, to the relaxation energies, Huang–Rhys factors, light, barriers and cross-sections. Cross-sections follow Alkauskas, Yan and Van de Walle (Phys. Rev. B 90, 075202), on each method's anharmonic curves. All take HSE06's electron–phonon coupling with the bands within 26 meV of the edge, uncorrected for the cell's charge, and a point charge's Sommerfeld factor at HSE06's harmonic mean mass. That analysis is by our own code. There is no spin–orbit coupling, dispersion term, vibrational entropy or narrowing of the gap by vibrations.", "lab_check": {"result": "This kind missed most of the marks that were set before it was compared with measurements. Only its levels passed. The figures are HSE06's, mostly for Si, Ge and GaN, and no gate oxide or silicon nitride was checked.", "levels": "Passed in HSE06 and DD-r²SCAN, and missed in the other two. 55 of 57 were found, and missed by 0.13 eV on average (10% of the gap), and by up to 0.67. DD-r²SCAN's missed by 0.13, HISS's by 0.18 and r²SCAN's by 0.28. Differences within a host missed by 0.14 eV, which is 90% of their mean size, though those over 0.2 eV had the right sign in 93% of pairs. The only three in oxides (Ga₂O₃ and ZnO) were all about 0.4 eV too shallow (34 to 71% of their depth). HSE06's gaps of GaN and AlN are 8% too narrow, and the other hybrids' 5 to 16% too wide. Oxides' gaps may be further off.", "relaxation_energies": "Missed. 20 were too large by 0.17 eV on average (53% of the measured mean), as an offset and not a factor, and the other hybrids' were larger still. In GaN about 0.07 eV of that comes from how the measured ones are defined. Changes within a host were good to 28%, and those over 0.1 eV had the right sign in 96% of pairs. Ten phonon energies were 37% too low, largely as they leave out the ions beyond the cell.", "light": "Missed. All 16 energies were too low, by 0.45 eV on average (17%; DD-r²SCAN's missed by 12% and HISS's by 11%) and by up to 1.3 in ZnO, though changes over 0.2 eV within a host all had the right sign. Ten widths in GaN were within 11% on average, but their order was unreliable.", "cross_sections": "Missed badly. 30 of 44 got a value. The 16 that release under three times their relaxation energy were off by a median factor of 10, and by up to 10⁵. The other 14 were off by a median factor of about 6,000, and by up to 10¹⁰ or more, nearly all too low, as were all 7 at attractive centres.", "barriers": "Missed. The cross-sections' own had a value for only 11, which missed by 0.02 eV on average, or as much as their size. Of the 16 classical barriers on the curves, 8 were under 0.1 eV, and the rest were 0.12 to 2.3 eV. So a high barrier or a small cross-section here doesn't show that the real capture is slow."}, "known_error": "A random sample, of 69 levels of 25 defects, was repeated in HSE06 in a cell about twice as large, at one k-point. In gaps over 2 eV the levels moved by 0.3% of the gap on average, the relaxation energies by 1.5% of their mean and the barriers by 5% of theirs. In narrower gaps those were 1.3%, 7% and 27%, the last mostly in a few cases. Cross-sections typically moved under twofold, but at worst by over 10⁵ (in Ge). By the later, fuller set of those repeats, about one in nine distances between the minima, and one in seven Huang–Rhys factors, moved by 10% or more. Searching 26 crossings in all coordinates changed their barriers by about 20% of their mean, and lowered 5 by over 0.1 eV. In a small cell, VASP's HSE06 repeated 172 sums of the two relaxation energies to 0.3% of their mean in the wider gaps, and to 0.5% in the narrower. In one more it ended in another electronic state, and was 55% higher. A barrier that rests on an extended curve is rough. Searching 61 defects again, with three times the random moves, found a lower state at 7 of their 183 stable charges (4%).", "definitions": "Q is the mass-weighted distance along the straight line from the higher charge's minimum (x = 0) to the lower's (x = 1). A charge's relaxation energy is its energy at the other's structure above its own minimum. Its phonon energy is from the cell's curvature along Q about that minimum, and its Huang–Rhys factor counts the phonons in its relaxation. A barrier on the curves is the least classical energy at which the two states meet, with the carrier at its band's edge. Tunnelling or a crossing off the line can make a real activation energy far lower, and a repulsive centre's field adds to it. Marcus's is (released − λ)²/4λ, for the mean relaxation energy λ, where the two are within twofold. A capture is inverted if it releases more than the final charge's relaxation energy. Light's energies are vertical ones, between the level and that band's edge. They're given where they lie in the gap and both charges keep the carrier on the defect, and don't show that it glows. A width is at half height, for a Gaussian. It takes one vibration along the line for all those in the cell, and so is narrower than they would give wherever soft and stiff ones both take part. A cross-section is for direct capture by many phonons alone, into one final structure, and is the coefficient over √(3kT/m), with the density-of-states mass. It leaves out capture through excited or hydrogen-like states, other vibrations, Auger capture and light, so a real one can be far larger. The carrier is taken to be in its band, though many oxides trap holes by themselves. A host's atom between the sites, with an empty site beside it, has sometimes just swung aside by about 1 Å, with its bonds whole. A small v is a vacancy.", "band_gap_eV": {"HSE06": 5.59, "DD-r²SCAN": 6.65, "HISS": 6.62, "r²SCAN": 4.91}, "level_above_valence_band_eV": {"HSE06": 0.91, "DD-r²SCAN": 1.4, "HISS": 1.3, "r²SCAN": 0.58}, "distance_between_the_minima_u½Å": {"HSE06": 1.48, "DD-r²SCAN": 1.76, "HISS": 1.99, "r²SCAN": 0.97}, "longest_move_of_an_atom_Å": {"HSE06": 0.15, "DD-r²SCAN": 0.19, "HISS": 0.22, "r²SCAN": 0.08}, "part_of_each_relaxation_energy_from_ions_beyond_the_cell_eV": 0.2, "states": [{"charge": 0, "net_spin_μB": 1, "structure_in_HSE06": "One Ga lies on a 4-fold site of Al, with 4 N at 1.94 to 1.95 Å. One Zn lies on a 4-fold site of Al, with 4 N at 1.96 to 2.21 Å. Those two atoms are 2.97 Å apart.", "relaxation_energy_eV": {"HSE06": 0.54, "DD-r²SCAN": 0.66, "HISS": 0.76, "r²SCAN": 0.39}, "phonon_energy_meV": {"HSE06": 37, "DD-r²SCAN": 36, "HISS": 34, "r²SCAN": 43}, "Huang_Rhys_factor": {"HSE06": 11.0, "DD-r²SCAN": 15.0, "HISS": 18.0, "r²SCAN": 6.3}}, {"charge": -1, "net_spin_μB": 0, "structure_in_HSE06": "One Ga lies on a 4-fold site of Al, with 4 N at 1.91 to 1.95 Å. One Zn lies on a 4-fold site of Al, with 4 N at 2.01 to 2.03 Å. Those two atoms are 3.09 Å apart.", "relaxation_energy_eV": {"HSE06": 0.72, "DD-r²SCAN": 0.86, "HISS": 0.98, "r²SCAN": 0.49}, "phonon_energy_meV": {"HSE06": 46, "DD-r²SCAN": 45, "HISS": 44, "r²SCAN": 51}, "Huang_Rhys_factor": {"HSE06": 13.0, "DD-r²SCAN": 17.0, "HISS": 20.0, "r²SCAN": 7.4}}], "electron_capture": {"reaction": "Ga_Al–Zn_Al(0) + e⁻ → Ga_Al–Zn_Al(-1)", "centre": "neutral", "energy_released_eV": {"HSE06": 4.68, "DD-r²SCAN": 5.24, "HISS": 5.32, "r²SCAN": 4.33}, "barrier_on_the_curves_eV": {"HSE06": "over 2.5", "DD-r²SCAN": "over 2.5", "HISS": "over 2.5", "r²SCAN": "over 2.5"}, "Marcus's_barrier_eV": {"HSE06": "over 2.5", "DD-r²SCAN": "over 2.5", "HISS": "over 2.5", "r²SCAN": "over 2.5"}, "emitted_light_eV": {"HSE06": 3.97, "DD-r²SCAN": 4.38, "HISS": 4.34, "r²SCAN": 3.84}, "its_width_at_0_K_eV": {"HSE06": 0.52, "DD-r²SCAN": 0.54, "HISS": 0.55, "r²SCAN": 0.47}, "absorbed_light_that_frees_the_carrier_eV": {"HSE06": 5.23, "DD-r²SCAN": 5.9, "HISS": 6.08, "r²SCAN": 4.72}, "doubts_on_the_cross_section": "In HSE06 the capture releases over three times its relaxation energy, where one vibration gives far too little, and other routes usually take over.", "direct_multiphonon_cross_section_at_300_K_cm²": {"HSE06": "under 1e-24", "DD-r²SCAN": "under 1e-24", "HISS": "under 1e-24", "r²SCAN": "under 1e-24"}, "in_HSE06": {"coupling_eV_per_u½Å": 0.011, "coupling_taken_at": "Ga_Al–Zn_Al(-1)", "Sommerfeld_factor_at_300_K": 1.0}}, "hole_capture": {"reaction": "Ga_Al–Zn_Al(-1) + h⁺ → Ga_Al–Zn_Al(0)", "centre": "attractive", "energy_released_eV": {"HSE06": 0.91, "DD-r²SCAN": 1.4, "HISS": 1.3, "r²SCAN": 0.58}, "barrier_rests_on_an_extended_curve_in": "HSE06, DD-r²SCAN, HISS and r²SCAN", "barrier_on_the_curves_eV": {"HSE06": 0.09, "r²SCAN": 0.03}, "Marcus's_barrier_eV": {"HSE06": 0.03, "DD-r²SCAN": 0.14, "HISS": 0.05, "r²SCAN": 0.01}, "emitted_light_eV": {"HSE06": 0.37, "DD-r²SCAN": 0.75, "HISS": 0.54, "r²SCAN": 0.18}, "its_width_at_0_K_eV": {"DD-r²SCAN": 0.43}, "absorbed_light_that_frees_the_carrier_eV": {"HSE06": 1.63, "DD-r²SCAN": 2.27, "HISS": 2.28, "r²SCAN": 1.06}, "doubts_on_the_cross_section": "A value over 2.7e-14 cm² passes what s-wave scattering allows at 300 K, so it only shows that the capture is very fast.", "direct_multiphonon_cross_section_at_300_K_cm²": {"HSE06": 3.8e-13, "DD-r²SCAN": 1.5e-14, "HISS": 2.1e-13, "r²SCAN": 5.5e-13}, "its_range_among_the_hybrids_in_decades": 1.4, "in_HSE06": {"coupling_eV_per_u½Å": 0.12, "coupling_taken_at": "Ga_Al–Zn_Al(0)", "Sommerfeld_factor_at_300_K": 16.0, "coefficient_at_300_K_cm³_per_s": 3.5e-06, "cross_section_cm²": {"150 K": 6.6e-13, "450 K": 3e-13}, "its_activation_energy_near_300_K_eV": -0.02}}, "agreement_between_methods": {"the_level_lies": {"in the gap's lower half": "HSE06, DD-r²SCAN, HISS and r²SCAN"}, "the_lower_barrier_on_the_curves_is": {"the hole's": "HSE06, DD-r²SCAN, HISS and r²SCAN"}, "the_electron's_capture_is": {"inverted": "HSE06, DD-r²SCAN, HISS and r²SCAN"}, "the_hole's_capture_is": {"inverted": "HSE06, DD-r²SCAN, HISS and r²SCAN"}, "range_of_λ_among_the_hybrids_as_percent_of_its_mean": 32}, "atoms_in_HSE06": {"orbital_that_takes_the_carrier": "By Löwdin's projections at x = 0.5 and one k-point, which can make like atoms differ, it has 48% on N7 (mostly p), 10% on N3 (mostly p) and 6% on Zn1 (mostly d), and 3% on the half of the atoms that is furthest from the defect.", "bonds_and_near_distances_that_change_most_Å_from_0_to_-1": ["N7–Zn1 2.207 → 2.031", "Al1–N7 1.903 → 1.844", "Al2–N7 1.901 → 1.844", "N6–Zn1 1.965 → 2.018", "N5–Zn1 1.964 → 2.017", "Al3–N7 1.898 → 1.846"], "columns": "atom | place at x = 0, in Å from the defect's middle | move to x = 1, in Å | moments at x = 0 and 1, in μB | Bader charges likewise", "nearest_atoms": ["Ga1 | -0.79 0.46 -1.18 | 0.01 0.00 0.00 | 0.01 0.00 | 1.68 1.68", "Zn1 | 0.79 -0.46 1.18 | 0.00 0.00 0.15 | 0.07 0.00 | 1.11 1.10", "N1 | -2.37 -0.47 -1.80 | 0.00 0.00 -0.01 | 0.01 0.00 | -2.28 -2.29", "N2 | -0.78 2.29 -1.80 | 0.00 0.00 -0.01 | 0.01 0.00 | -2.28 -2.29", "N3 | -0.87 0.51 0.77 | 0.00 0.00 -0.04 | 0.07 0.00 | -2.06 -2.12", "N4 | 0.81 -0.47 -1.78 | 0.00 0.00 -0.03 | 0.00 0.00 | -2.28 -2.28", "N5 | 2.43 0.51 0.69 | 0.00 0.00 -0.03 | 0.04 0.00 | -2.27 -2.33", "N6 | 0.78 -2.36 0.69 | 0.00 0.00 -0.03 | 0.04 0.00 | -2.27 -2.32", "N7 | 0.77 -0.44 3.38 | 0.01 0.00 -0.03 | 0.53 0.00 | -1.88 -2.33", "Al1 | 0.77 -2.30 3.79 | 0.00 0.06 0.01 | 0.02 0.00 | 2.48 2.48", "Al2 | 2.38 0.48 3.79 | -0.05 -0.03 0.01 | 0.02 0.00 | 2.48 2.48", "Al3 | -0.84 0.48 3.79 | 0.06 -0.04 0.01 | 0.02 0.00 | 2.48 2.48"]}, "curves_in_HSE06": {"columns": "x | Q in u½Å | the cell's energy in eV above its own minimum, of Ga_Al–Zn_Al(0) | of Ga_Al–Zn_Al(-1). Brackets mark a point that the curve leaves out, as one charge's electrons are changing their state there or before it, and a dash one that wasn't obtained.", "points": ["-2.70 | -4.01 | 2.593 | 5.946", "-1.97 | -2.92 | 1.394 | 3.996", "-1.28 | -1.90 | 0.598 | 2.468", "-0.62 | -0.92 | 0.141 | 1.303", "0.00 | 0.00 | 0.000 | 0.517", "0.25 | 0.37 | 0.023 | 0.296", "0.50 | 0.74 | 0.090 | 0.134", "0.75 | 1.11 | 0.199 | 0.034", "1.00 | 1.48 | 0.342 | 0.000", "1.51 | 2.24 | (0.653) | 0.151", "2.00 | 2.97 | – | 0.619", "2.48 | 3.68 | – | 1.423", "2.96 | 4.39 | – | 2.631"]}, "host_crystal": {"primitive_cell_Å": ["3.1071 0.0000 0.0000", "-1.5536 2.6908 0.0000", "0.0000 0.0000 4.9789"], "supercell_matrix": [[-4, 0, 0], [1, -2, 2], [2, 5, 0]], "nearest_image_Å": 12.4, "means_over_directions_in_r²SCAN": {"optical_permittivity": 4.24, "static_permittivity": 8.23, "mean_longitudinal_optical_phonon_meV": 113}, "masses_of_one_band_and_valley_in_HSE06": {"electron": {"density_of_states": 0.3, "harmonic_mean": 0.3}, "hole": {"density_of_states": 1.6, "harmonic_mean": 0.64}}}, "run_times": ["HSE06 relaxation and search for lower electronic states in our DFT code, 3 runs (160 atoms): 21 to 26 s each on one H100.", "HSE06 in our DFT code: both charges' relaxations, the points of both curves, and the searches for lower electronic states (160 atoms): 118 s on one H100.", "HSE06 relaxation of the perfect supercell, and band edges in the primitive cell, in our DFT code (160 atoms): 16 s on one H200.", "HSE06 electron–phonon couplings with the band edges in our DFT code (160 atoms): 76 s on one H100.", "DD-r²SCAN in our DFT code: both charges' relaxations, the points of both curves, and the searches for lower electronic states (160 atoms): 143 s on one H100.", "DD-r²SCAN relaxation of the perfect supercell, and band edges in the primitive cell, in our DFT code (160 atoms): 17 s on one H200.", "HISS in our DFT code: both charges' relaxations, the points of both curves, and the searches for lower electronic states (160 atoms): 171 s on one H100.", "HISS relaxation of the perfect supercell, and band edges in the primitive cell, in our DFT code (160 atoms): 34 s on one H200.", "r²SCAN in our DFT code: both charges' relaxations, the points of both curves, and the searches for lower electronic states (160 atoms): 710 s on 32 vCPUs (AMD EPYC 9755).", "r²SCAN relaxation of the perfect supercell, and band edges in the primitive cell, in our DFT code (160 atoms): 12 s on one H200."]}